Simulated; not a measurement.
{"formula": "PtRuO4", "space_group": "P2_1/c", "property": "magnetic ground state among collinear orders", "method": {"name": "r²SCAN", "program": "dft", "known_error": "On insulators without a U in our tests, it told rightly whether a magnet has a net moment or is an antiferromagnet in 124 of 135, missed measured ordered moments by 0.4 μB on average, and gave an order to 9 of 22 that really have none. Its competing phases and elements may have used any of our builds. Put on one zero, their energies agreed within 0.13 meV per atom in nine of ten, but about one magnetic run in fifty ended in another state."}, "notes": ["The moments are spins alone, and a site's is that within a sphere whose radius is about 0.4 of its atom's shortest bond. That holds only a third to three quarters of a 4d or 5d ion's spin.", "A label such as O1 counts that element's sites, in the structure's order.", "The values with spin–orbit coupling rest on a further run, with no atom moved and the spins started along c. All the others leave it out.", "The magnetic orders were compared without spin–orbit coupling, which is strong on Ru, and can change which is lowest."], "caution": "Some of these results are doubtful; see the notes after them.", "values": {"magnetic_order": "antiferromagnetic", "kind_of_order_is_decided_in_this_method": true, "net_moment_μB_per_formula_unit": 0.0, "site_moments_μB": {"Ru": [0.9, -0.9], "O1": [0.1, -0.1]}, "with_spin_orbit": {"sizes_of_spin_moments_μB": {"Ru": 0.9}}, "without_it_on_the_same_k_points": {"sizes_of_spin_moments_μB": {"Ru": 0.9}}, "list_of_orders": [{"order": "the ground state's order (spins opposed in all of the Ru–Ru pairs at 3.57 Å, none at 4.54 Å and half at 5.49 Å)", "energy_meV_per_magnetic_atom": -136}, {"order": "spins opposed in all of the Ru–Ru pairs at 3.57 Å, none at 4.54 Å and none at 5.49 Å", "energy_meV_per_magnetic_atom": -117}, {"order": "spins opposed in half of the Ru–Ru pairs at 3.57 Å, all at 4.54 Å and none at 5.49 Å", "energy_meV_per_magnetic_atom": -72}, {"order": "spins opposed in half of the Ru–Ru pairs at 3.57 Å, none at 4.54 Å and half at 5.49 Å", "energy_meV_per_magnetic_atom": -71}, {"order": "parallel spins", "energy_meV_per_magnetic_atom": 0}]}, "structure": {"cell": {"a": 5.488, "b": 4.544, "c": 5.486, "beta": 110.19}, "sites": [["Pt", "2a", 0, 0, 0], ["Ru", "2d", 0.5, 0, 0.5], ["O", "4e", 0.1547, 0.1834, 0.3513], ["O", "4e", 0.3511, 0.6909, 0.6546]], "relaxed_in": "r²SCAN", "starting_structure": "a calculated one from the Alexandria database"}, "ground_state": {"method": "r²SCAN", "program": "dft", "energy_above_hull_meV_per_atom": 0}, "notes_on_the_results": {"notes": ["By their coarse meshes of k-points, the list's energies can be several meV off.", "Spins are opposed in all of the Ru–Ru pairs at 3.56 Å and in none at 4.54 Å. The spins form alternating (1 0 −2) layers, 2.7 Å apart.", "This is the lowest state found from 13 collinear starts. The list's distances and energies, per Ru, are from rougher runs with fewer k-points, on the structure relaxed from parallel spins. With the two compared states relaxed and with the full k-points, this state lies 138 meV per Ru below parallel spins. The list leaves out further states, from −70 up. In the list, the state at 0 is a metal.", "Without a U, the gap in r²SCAN of a compound with moments on an open d shell can be several times too narrow."]}}